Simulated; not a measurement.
{"title": "On β-ZrF₄(100), one Zr atom takes 4 C₂H₅ in exchange for the surface's halide", "sort": "ligand exchange", "process": "A model of a step in thermal atomic layer etching. Materials and reagents are varied systematically, so this pair needn't be a known or workable etch.", "surface": "β-ZrF₄(100). The reacting atom is one of the top Zr atoms, chosen for its low coordination. It starts with 6 F as neighbours, of which 1 F is terminal.", "notation": "Each energy is that of its equation's right side less the left, so it's negative where energy is released. What isn't in square brackets is a gas.", "series": [{"series": "On fluorides and fluorinated surfaces, a metal atom takes 4 C₂H₅ in exchange for the surface's halide", "what_changes": "the surface", "here": "β-ZrF₄(100)"}, {"series": "On surfaces of ZrF₄, a metal atom takes 4 C₂H₅ in exchange for the surface's halide", "what_changes": "the face or the site", "here": "β-ZrF₄(100)"}, {"series": "On β-ZrF₄(100), one Zr atom takes 4 of an anionic ligand in exchange for the surface's halide", "what_changes": "the ligand", "here": "C₂H₅"}, {"series": "On β-ZrF₄(100), one Zr atom takes one C₂H₅ after another", "what_changes": "their number", "here": 4}, {"series": "On fluorides and fluorinated surfaces, a metal atom takes as many C₂H₅ as its valence", "what_changes": "the surface", "here": "β-ZrF₄(100)"}], "method": {"slab": "The slab was cut from the crystal, at r²SCAN+rVV10's lattice, as a stoichiometric and nonpolar one whose ending the learned potential PET-MAD chose. Both its sides were relaxed in r²SCAN+rVV10 before its lowest atoms were held. For this record DFT relaxed all but the 54 held atoms of the slab's 160 (Zr₃₂F₁₂₈), in a periodic cell of 12.59 by 12.59 Å at 75° (1.54 nm²) that is 32.5 Å high.", "dft": "Plane-wave PAW DFT in our DFT code, with a cutoff of 570 eV (around which the plane waves fade out), the Γ point alone, Gaussian smearing of 0.02 eV and a dipole correction. Each gas is one molecule in a box, at the same cutoff. Structures were converged on r²SCAN+rVV10's own forces, to 0.03 eV/Å unless a doubt says otherwise, by our optimiser, in which a learned potential only chooses the next point. Each energy is then a single point with a search for lower electronic states, magnetic ones included. The values in HSE06-D3(BJ), rev-vdW-DF2, RPBE and ωB97M-V are such single points on r²SCAN+rVV10's structures, and not those methods' own minima or saddles. RPBE has no dispersion term, so can put a state that dispersion binds, as it does a large adsorbed molecule, far too high.", "search": "Each changed surface was searched with the potential PET-MAD-S 1.6, learned from r²SCAN without spin, with D3(BJ) added, in 480 to 720 relaxations from random starts, short hot dynamics, ligands placed anew and hops of anions. Only forms in which every ligand is whole and bonded to the reacting atom, and no other metal atom has moved by over 1.6 Å, were counted. Those counts include a deeper search, from new starts and with more moves of anions, for the surface with 3 C₂H₅ on its Zr atom and 3 F fewer, the surface with 4 C₂H₅ on its Zr atom and 4 F fewer and the surface without its Zr atom and 4 F. For the surface with 3 C₂H₅ on its Zr atom and 3 F fewer, DFT also relaxed a form that was found from another start, or on the matching slab of Hf. For the surface with 4 C₂H₅ on its Zr atom and 4 F fewer, DFT also relaxed a form that was found from another start, or on the matching slab of Hf. The vacancy was also searched without the limit on moves, which gained 0.1 eV at most. Molecules' shapes and spins were searched with the learned potential OrbMol-v2. DFT relaxed the lowest one or few of each, and its own lowest is given. A lower form may exist.", "crystal": "The bulk crystal is ZrF₄ in the space group C2/c, relaxed in r²SCAN+rVV10, with a 3×3×4 mesh of k-points."}, "known_errors": ["This sort missed our check against the temperatures at which chlorosilanes and TiCl₄ begin to etch fluoride powders, which tests only an order. Over 17 cases, the energy of an atom's whole removal from one flat face in r²SCAN+rVV10 put 28 of 38 like pairs (74%) in the measured order, where the mark was 75% and chance gives 50%. Those cases rest on seven slabs, and no other ligand or sort of surface was tested.", "A search with twice the effort and another seed led DFT to a form of one of the changed surfaces over 0.1 eV lower in 11 of 46 repeated cases (by up to 1.33 eV). Those repeats were made without any deeper search. On halides, slabs with 1.5 to 2.1 times the atoms changed 12 cases' energies by 0.076 eV on average (2.1% of their mean size), and by at most 0.22. VASP, on the same structures and where it found the same total moments, changed 26 cases' energies by 0.035 eV on average (1.3% of their mean size), and by at most 0.18. A finer k-mesh changed 24 cases' energies by 0.007 eV on average (0.2% of their mean size), and by at most 0.08.", "With two or more ligands on the atom, one search alone can miss a far lower form. ", "Molecules and crystals passed our check of the changes between like cases, against measured or tabulated enthalpies, which include the vibrations that these energies lack. r²SCAN+rVV10's mean errors, with their shares of the enthalpies' mean size, were 0.17 eV (5%) for 19 sublimations of halides, 0.10 eV (9%) for 13 gaseous dimers and adducts, 0.31 eV (33%) for 9 gas reactions that each exchange two to four F for Cl (half of it from InF₃ alone) and 0.33 eV (35%) for 4 reactions that form gaseous acetylacetonates. In the first two groups its values mostly lie above the enthalpies. On r²SCAN+rVV10's structures the four shares were 4, 8, 50 and 52% in HSE06-D3(BJ); 11, 10, 39 and 46% in rev-vdW-DF2; 43, 42, 41 and 53% in RPBE; 4, 5, 35 and 24% in ωB97M-V.", "Energies are electronic ones, extrapolated to no smearing, with no zero-point, thermal or entropy terms and no spin–orbit coupling. They hold for this slab and coverage, and the slab's size wasn't varied for this case.", "These are differences between minima. No barrier was calculated, nor any decomposition of the ligands, and each gas is the one written molecule, though some would condense or form larger ones."], "values": [{"quantity": "energy to take up the last ligand from its acid", "definition": "[the surface with 3 C₂H₅ on its Zr atom and 3 F fewer] + C₂H₆ → [the surface with 4 C₂H₅ on its Zr atom and 4 F fewer] + HF", "eV": {"r²SCAN+rVV10": 3.12, "HSE06-D3(BJ)": 3.1, "rev-vdW-DF2": 3.08, "RPBE": 3.85, "ωB97M-V": 3.17}, "agreement": "The 4 methods with dispersion agree on the sign, and span 0.09 eV, or 3% of r²SCAN+rVV10's value. RPBE, without dispersion, has the same sign as r²SCAN+rVV10."}, {"quantity": "energy for the atom to leave with its ligands", "definition": "[the surface with 4 C₂H₅ on its Zr atom and 4 F fewer] → [the surface without its Zr atom and 4 F] + Zr(C₂H₅)₄", "eV": {"r²SCAN+rVV10": 2.49, "HSE06-D3(BJ)": 2.09, "rev-vdW-DF2": 1.55, "ωB97M-V": 2.5}}, {"quantity": "energy for the atom to leave as its plain halide", "definition": "[the starting surface] → [the surface without its Zr atom and 4 F] + ZrF₄", "eV": {"r²SCAN+rVV10": 3.45, "HSE06-D3(BJ)": 3.1, "rev-vdW-DF2": 2.56, "RPBE": 0.65, "ωB97M-V": 3.49}, "agreement": "The 4 methods with dispersion agree on the sign, and span 0.93 eV, or 27% of r²SCAN+rVV10's value. RPBE, without dispersion, has the same sign as r²SCAN+rVV10."}, {"quantity": "energy of the whole removal from this site", "definition": "[the starting surface] + 4 C₂H₆ → [the surface without its Zr atom and 4 F] + Zr(C₂H₅)₄ + 4 HF", "eV": {"r²SCAN+rVV10": 13.74, "HSE06-D3(BJ)": 12.94, "rev-vdW-DF2": 12.66, "RPBE": 11.0, "ωB97M-V": 13.68}, "agreement": "The 4 methods with dispersion agree on the sign, and span 1.08 eV, or 8% of r²SCAN+rVV10's value. RPBE, without dispersion, has the same sign as r²SCAN+rVV10."}, {"quantity": "energy of the whole removal from the bulk crystal", "definition": "[one Zr atom's share of the bulk crystal] + 4 C₂H₆ → Zr(C₂H₅)₄ + 4 HF", "eV": {"r²SCAN+rVV10": 12.89, "HSE06-D3(BJ)": 12.13, "rev-vdW-DF2": 11.98, "RPBE": 10.73, "ωB97M-V": 12.81}, "agreement": "The 4 methods with dispersion agree on the sign, and span 0.91 eV, or 7% of r²SCAN+rVV10's value. RPBE, without dispersion, has the same sign as r²SCAN+rVV10."}, {"quantity": "energy to take up the last ligand from another reagent", "definition": "[the surface with 3 C₂H₅ on its Zr atom and 3 F fewer] + Zn(C₂H₅)₂ → [the surface with 4 C₂H₅ on its Zr atom and 4 F fewer] + ZnF(C₂H₅)", "eV": {"r²SCAN+rVV10": 1.8, "HSE06-D3(BJ)": 1.88, "rev-vdW-DF2": 1.81, "RPBE": 2.57, "ωB97M-V": 1.91}, "agreement": "The 4 methods with dispersion agree on the sign, and span 0.11 eV, or 6% of r²SCAN+rVV10's value. RPBE, without dispersion, has the same sign as r²SCAN+rVV10."}, {"quantity": "energy of the whole removal from this site by that reagent", "definition": "[the starting surface] + 4 Zn(C₂H₅)₂ → [the surface without its Zr atom and 4 F] + Zr(C₂H₅)₄ + 4 ZnF(C₂H₅)", "eV": {"r²SCAN+rVV10": 8.47, "HSE06-D3(BJ)": 8.07, "rev-vdW-DF2": 7.59, "RPBE": 5.87, "ωB97M-V": 8.63}, "agreement": "The 4 methods with dispersion agree on the sign, and span 1.04 eV, or 12% of r²SCAN+rVV10's value. RPBE, without dispersion, has the same sign as r²SCAN+rVV10."}], "notes": ["In the search for the surface with 3 C₂H₅ on its Zr atom and 3 F fewer, the learned potential met a form 2.61 eV below the given one, in which a ligand broke up or bonded to another atom than a metal's, and which DFT didn't calculate. That potential is unreliable where electrons pass to such a metal: it put a hydride on ZrF₄ 2.2 eV lower with its H moved to an F, which in r²SCAN+rVV10 is 2.7 eV higher.", "With 3 C₂H₅, a form with a ligand on a neighbouring atom may lie lower.", "In the search for the surface with 4 C₂H₅ on its Zr atom and 4 F fewer, the learned potential met a form 1.24 eV below the given one, in which a ligand broke up or bonded to another atom than a metal's, and which DFT didn't calculate. That potential is unreliable where electrons pass to such a metal: it put a hydride on ZrF₄ 2.2 eV lower with its H moved to an F, which in r²SCAN+rVV10 is 2.7 eV higher.", "With 4 C₂H₅, a form with a ligand on a neighbouring atom may lie lower.", "With 4 C₂H₅, a ligand is mainly bonded to a neighbouring Zr atom."], "states": {"about": "All of these are r²SCAN+rVV10's, unless a key names another method. An atom's number is its place in the cell, and a bonded neighbour is any atom within about 1.3 times the sum of the covalent radii. A slab's gap and edges are those of the whole thin slab at its k-points, surface states and underside included, so they aren't the material's own. Where a molecule has no bound empty level, its LUMO is a state of its box. The dipole is the whole cell's, and is positive where its positive end is on top. Numbers differ from state to state. Positions are those of the reacting atom, its ligands and their bonded neighbours, or of the atoms around a vacancy, with the vacuum along +z.", "each": [{"state": "the starting surface", "formula": "Zr₃₂F₁₂₈", "bonded_neighbours_Å": {"Zr25": "F143 1.87, F133 2.02, F110 2.03, F119 2.04, F124 2.05, F116 2.12"}, "bonds_that_tie_it_to_the_surface_Å": {"Zr25": [2.02, 2.03, 2.04, 2.05, 2.12]}, "bader_charges_e": {"Zr25": 2.88}, "gap_eV": {"r²SCAN+rVV10": 5.56, "HSE06-D3(BJ)": 7.06}, "band_edges_from_the_vacuum_eV": {"r²SCAN+rVV10": {"highest_filled": -10.82, "lowest_empty": -5.26}, "HSE06-D3(BJ)": {"highest_filled": -11.98, "lowest_empty": -4.92}}, "dipole_e_Å": 0.01, "positions_Å": "Zr25 15.18 11.83 17.91; F110 17.09 11.22 18.23; F116 15.98 12.85 16.23; F119 13.26 11.81 17.20; F124 15.23 10.32 16.52; F133 14.82 13.74 18.44; F143 14.66 11.03 19.52"}, {"state": "the surface with 3 C₂H₅ on its Zr atom and 3 F fewer", "formula": "Zr₃₂C₆H₁₅F₁₂₅", "other_starts_relaxed_by_dft_lie_higher_by_eV": [0.45, 0.54, 0.56, 0.61], "bonded_neighbours_Å": {"Zr25": "F111 2.14, F132 2.20, F123 2.27, F116 2.30, H174 2.15, C158 2.22, C165 2.28, C172 2.50, C173 2.84"}, "bonds_that_tie_it_to_the_surface_Å": {"Zr25": [2.14, 2.2, 2.27, 2.3]}, "ligands'_bonds_to_metal_atoms_Å": ["C₂H₅: C158–Zr25 2.22", "C₂H₅: C165–Zr25 2.28", "C₂H₅: C172–Zr21 2.28, C172–Zr25 2.50, H174–Zr25 2.15"], "rise_from_its_starting_place_Å": 0.23, "bader_charges_e": {"Zr25": 2.46, "C158": -0.43, "C165": -0.38, "C172": -0.53, "sum over the ligands": -1.39}, "gap_eV": {"r²SCAN+rVV10": 1.83, "HSE06-D3(BJ)": 2.81}, "dipole_e_Å": 0.52}, {"state": "the surface with 4 C₂H₅ on its Zr atom and 4 F fewer", "formula": "Zr₃₂C₈H₂₀F₁₂₄", "other_starts_relaxed_by_dft_lie_higher_by_eV": [0.46, 0.98, 1.41, 1.41, 1.45, 1.47], "bonded_neighbours_Å": {"Zr25": "F117 2.12, F141 2.32, F122 2.48, H176 2.20, H161 2.25, H180 2.28, C157 2.23, C164 2.27, C171 2.62, C158 2.65, C178 2.72, C172 2.75"}, "bonds_that_tie_it_to_the_surface_Å": {"Zr25": [2.12, 2.32, 2.48]}, "ligands'_bonds_to_metal_atoms_Å": ["C₂H₅: C157–Zr25 2.23, C158–Zr25 2.65", "C₂H₅: C164–Zr25 2.27", "C₂H₅: C171–Zr25 2.62, C171–Zr27 2.34, H176–Zr25 2.20", "C₂H₅: C178–Zr21 2.24, C178–Zr25 2.72"], "rise_from_its_starting_place_Å": 0.7, "bader_charges_e": {"Zr25": 2.33, "C157": -0.38, "C164": -0.42, "C171": -0.47, "C178": -0.51, "sum over the ligands": -1.74}, "gap_eV": {"r²SCAN+rVV10": 2.18, "HSE06-D3(BJ)": 3.15}, "band_edges_from_the_vacuum_eV": {"r²SCAN+rVV10": {"highest_filled": -6.36, "lowest_empty": -4.18}, "HSE06-D3(BJ)": {"highest_filled": -6.95, "lowest_empty": -3.8}}, "dipole_e_Å": 0.9, "positions_Å": "Zr21 18.91 9.60 17.90; Zr25 14.86 11.72 18.61; Zr27 16.76 14.50 15.09; F117 13.15 11.62 17.36; F122 15.29 10.28 16.64; F141 13.89 13.81 18.39; C157 14.95 12.50 20.70; C158 13.44 12.36 20.75; H159 15.27 13.53 20.87; H160 15.47 11.84 21.40; H161 12.98 11.94 19.82; H162 12.93 13.32 20.87; H163 13.09 11.66 21.51; C164 14.32 9.71 19.52; C165 14.98 8.36 19.30; H166 13.26 9.65 19.24; H167 14.31 9.92 20.60; H168 15.96 8.29 19.78; H169 15.15 8.15 18.24; H170 14.39 7.54 19.70; C171 16.29 13.01 16.83; C172 16.73 13.67 18.12; H173 15.21 12.95 16.61; H174 16.80 12.08 16.58; H175 16.56 14.75 18.16; H176 16.28 13.34 19.09; H177 17.80 13.52 18.29; C178 17.28 10.58 19.09; C179 17.62 10.13 20.51; H180 16.42 10.05 18.66; H181 17.34 11.65 18.94; H182 18.17 9.18 20.54; H183 16.74 9.97 21.13; H184 18.26 10.87 20.99"}, {"state": "C₂H₆", "formula": "C₂H₆", "bonded_neighbours_Å": {"H1": "C2 1.09"}, "bader_charges_e": {"H1": -0.02, "C2": 0.06}}, {"state": "HF", "formula": "HF", "bonded_neighbours_Å": {"H1": "F2 0.92"}, "bader_charges_e": {"H1": 0.72, "F2": -0.72}}, {"state": "the surface without its Zr atom and 4 F", "formula": "Zr₃₁F₁₂₄", "other_starts_relaxed_by_dft_lie_higher_by_eV": [0.0, 0.06, 0.11, 0.2], "bonded_neighbours_Å": {"F121": "Zr27 1.91", "F129": "Zr24 1.89", "F109": "Zr21 1.89", "Zr24": "F139 1.89, F129 1.89, F114 2.02, F115 2.12, F140 2.15, F120 2.17", "Zr21": "F109 1.89, F137 1.89, F138 2.05, F110 2.08, F112 2.13, F124 2.15", "Zr23": "F144 1.86, F111 2.04, F113 2.07, F116 2.07, F132 2.08, F123 2.09", "Zr26": "F89 2.03, F69 2.04, F120 2.05, F91 2.05, F67 2.09, F131 2.10, F128 2.11", "F116": "Zr23 2.07, Zr7 2.21"}, "gap_eV": {"r²SCAN+rVV10": 5.34, "HSE06-D3(BJ)": 6.87}, "dipole_e_Å": -0.05, "positions_Å": "Zr21 18.72 9.60 18.00; Zr23 11.12 11.19 16.97; Zr24 13.94 15.61 17.89; Zr26 16.74 14.57 15.05; F109 17.22 10.01 19.06; F116 12.07 10.85 15.17; F121 15.20 10.43 16.27; F129 13.27 13.93 18.42"}, {"state": "Zr(C₂H₅)₄", "formula": "ZrC₈H₂₀", "bonded_neighbours_Å": {"Zr1": "C9 2.22, C16 2.22, C23 2.23, C2 2.23"}, "bader_charges_e": {"Zr1": 2.15, "C2": -0.44, "C9": -0.45, "C16": -0.45, "C23": -0.44}, "homo_lumo_gap_eV": {"r²SCAN+rVV10": 4.09, "HSE06-D3(BJ)": 5.08}, "positions_Å": "Zr1 10.22 9.96 9.69; C2 10.23 9.70 7.47; C3 11.42 8.76 7.24; H4 10.33 10.62 6.88; H5 9.30 9.21 7.16; H6 12.38 9.26 7.43; H7 11.47 8.37 6.22; H8 11.40 7.89 7.90; C9 8.77 11.54 10.28; C10 7.38 10.92 10.13; H11 8.90 12.37 9.57; H12 8.92 11.96 11.28; H13 7.25 10.42 9.17; H14 6.57 11.66 10.20; H15 7.18 10.17 10.90; C16 9.57 8.04 10.60; C17 8.69 7.16 9.70; H18 10.47 7.49 10.92; H19 9.03 8.29 11.52; H20 9.22 6.86 8.78; H21 7.78 7.68 9.38; H22 8.37 6.23 10.19; C23 12.27 10.54 10.33; C24 12.64 11.75 9.46; H25 12.26 10.81 11.39; H26 13.01 9.74 10.22; H27 11.90 12.55 9.55; H28 12.70 11.49 8.40; H29 13.60 12.19 9.73"}, {"state": "ZrF₄", "formula": "ZrF₄", "bonded_neighbours_Å": {"Zr1": "F5 1.90, F3 1.90, F2 1.90, F4 1.90"}, "bader_charges_e": {"Zr1": 2.75, "F5": -0.69}}, {"state": "Zn(C₂H₅)₂", "formula": "ZnC₄H₁₀", "bonded_neighbours_Å": {"Zn1": "C2 1.93, C9 1.93"}, "bader_charges_e": {"Zn1": 0.78, "C9": -0.31}}, {"state": "ZnF(C₂H₅)", "formula": "ZnC₂H₅F", "bonded_neighbours_Å": {"Zn1": "F2 1.74, C3 1.90"}, "bader_charges_e": {"Zn1": 0.99, "F2": -0.72, "C3": -0.27}}]}, "doubts": ["Some of these results are doubtful; see the notes after them."], "notes_on_the_results": {"doubts": ["With 4 C₂H₅, the bonding C of one lies under the surface, and no way there was calculated. So that state's energy isn't that of binding on top."]}, "run_times": ["r²SCAN+rVV10 relaxation in our DFT code, with the learned potential PET-MAD choosing the steps, 23 runs (155 to 184 atoms): 52 to 1,154 s each on 16 vCPUs (AMD EPYC, AMD EPYC 9755, Intel Xeon).", "r²SCAN+rVV10 single point in our DFT code, with a search for lower electronic states, 23 runs (155 to 184 atoms): 105 to 504 s each on 16 vCPUs (AMD EPYC, AMD EPYC 9755, Intel Xeon).", "search for low forms with the learned potential PET-MAD and D3(BJ), 9 runs (155 to 184 atoms): 2,360 to 11,834 s each on 16 vCPUs (AMD EPYC, Intel Xeon).", "search for low forms with the learned potential PET-MAD and D3(BJ), 3 runs (155 to 160 atoms): 2,904 to 3,748 s each on 32 vCPUs (AMD EPYC).", "rev-vdW-DF2 single point in our DFT code, with a search for lower electronic states, 5 runs (155 to 184 atoms): 51 to 202 s each on 16 vCPUs (AMD EPYC, AMD EPYC 9755).", "RPBE single point in our DFT code, with a search for lower electronic states, 5 runs (155 to 184 atoms): 42 to 158 s each on 16 vCPUs (AMD EPYC, AMD EPYC 9755, Intel Xeon).", "HSE06-D3(BJ) single point in our DFT code, with a search for lower electronic states, 2 runs (155 to 160 atoms): 21 to 23 s each on one H200.", "ωB97M-V single point in our DFT code, with a search for lower electronic states (160 atoms): 59 s on one H200.", "HSE06-D3(BJ) single point in our DFT code, with a search for lower electronic states, 3 runs (155 to 184 atoms): 22 to 25 s each on one H100.", "ωB97M-V single point in our DFT code, with a search for lower electronic states, 4 runs (155 to 184 atoms): 62 to 76 s each on one H100.", "search for a molecule's low forms with the learned potential OrbMol-v2, 6 runs (2 to 29 atoms): 11 to 229 s each on 8 vCPUs (AMD EPYC, Intel Xeon).", "r²SCAN+rVV10 relaxation of a molecule in our DFT code, with the learned potential OrbMol-v2 choosing the steps, 6 runs (2 to 29 atoms): 12 to 119 s each on 16 vCPUs (AMD EPYC).", "r²SCAN+rVV10 single point of a molecule in our DFT code, with a search for lower electronic states, 5 runs (2 to 15 atoms): 32 to 51 s each on 8 vCPUs (AMD EPYC).", "rev-vdW-DF2 single point of a molecule in our DFT code, with a search for lower electronic states, 5 runs (2 to 15 atoms): 18 to 36 s each on 8 vCPUs (AMD EPYC).", "RPBE single point of a molecule in our DFT code, with a search for lower electronic states, 5 runs (2 to 15 atoms): 9 to 18 s each on 8 vCPUs (AMD EPYC).", "HSE06-D3(BJ) single point of a molecule in our DFT code, with a search for lower electronic states, 2 runs (2 to 8 atoms): 19 to 24 s each on 8 vCPUs (AMD EPYC).", "ωB97M-V single point of a molecule in our DFT code, with a search for lower electronic states, 2 runs (2 to 8 atoms): 65 to 66 s each on 8 vCPUs (AMD EPYC).", "r²SCAN+rVV10 single point of a molecule in our DFT code, with a search for lower electronic states (29 atoms): 80 s on 16 vCPUs (AMD EPYC).", "rev-vdW-DF2 single point of a molecule in our DFT code, with a search for lower electronic states (29 atoms): 58 s on 16 vCPUs (Intel Xeon).", "RPBE single point of a molecule in our DFT code, with a search for lower electronic states (29 atoms): 38 s on 16 vCPUs (AMD EPYC).", "HSE06-D3(BJ) single point of a molecule in our DFT code, with a search for lower electronic states (29 atoms): 106 s on 16 vCPUs (AMD EPYC).", "ωB97M-V single point of a molecule in our DFT code, with a search for lower electronic states (29 atoms): 311 s on 16 vCPUs (AMD EPYC).", "HSE06-D3(BJ) single point of a molecule in our DFT code, with a search for lower electronic states, 3 runs (5 to 15 atoms): 10 to 13 s each on one H200.", "ωB97M-V single point of a molecule in our DFT code, with a search for lower electronic states, 3 runs (5 to 15 atoms): 14 to 20 s each on one H200.", "r²SCAN+rVV10 single point of the bulk crystal in our DFT code, with a search for lower electronic states (30 atoms): 18 s on 16 vCPUs (AMD EPYC).", "rev-vdW-DF2 single point of the bulk crystal in our DFT code, with a search for lower electronic states (30 atoms): 11 s on 16 vCPUs (AMD EPYC).", "RPBE single point of the bulk crystal in our DFT code, with a search for lower electronic states (30 atoms): 10 s on 16 vCPUs (AMD EPYC).", "HSE06-D3(BJ) single point of the bulk crystal in our DFT code, with a search for lower electronic states (30 atoms): 23 s on one H200.", "ωB97M-V single point of the bulk crystal in our DFT code, with a search for lower electronic states (30 atoms): 36 s on one H200."]}